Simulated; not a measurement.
{"formula": "Ag3NbSe2S2", "space_group": "Cmm2", "property": "self-trapping of a carrier as a small polaron", "of": {"carrier": "electron"}, "method": {"name": "r²SCAN+rVV10 supercell at one k-point, searched from several distortions in PBEsol, with the carrier's self-interaction avoided by taking its energy from an orbital of the distorted, neutral cell and its forces from a run with a twentieth of it", "program": "VASP 6.6.1, with our DFT code for the permittivities", "known_error": "In 34 cases in oxides and halides, of which only three were free holes, it agreed with measurement on whether a carrier traps itself."}, "notes": ["A starting distortion around a single atom was calculated for Nb and Ag, and for no other element.", "Only a few of the crystal's bonds and sites were distorted, so a trap elsewhere isn't ruled out.", "The remaining notes are on the crystal's structure and ground state.", "r²SCAN+rVV10 puts Cu's and Ag's filled d levels too high, so such a compound's gap is typically 0.6 to 1.1 eV too narrow, and can close."], "values": {"trapping_energy_eV": 0.0}, "structure": {"cell": {"a": 8.347, "b": 8.773, "c": 6.051}, "sites": [["Ag", "2a", 0, 0, 0], ["Ag", "4c", 0.25, 0.25, 0.4981], ["Nb", "2a", 0, 0, 0.4995], ["Se", "4d", 0.2452, 0, 0.7348], ["S", "4e", 0, 0.2163, 0.2748]], "relaxed_in": "r²SCAN+rVV10", "starting_structure": "a calculated one from the Open Quantum Materials Database"}, "ground_state": {"method": "r²SCAN+rVV10", "program": "our DFT code", "energy_above_hull_meV_per_atom": 60, "magnetic_order": "none"}, "notes_on_the_results": {"notes": ["The supercell has 48 atoms, and its images lie 10.7 Å apart. In that cell, at one mean-value k-point, away from Γ, VASP relaxed three starting distortions with PBEsol, in which none bound the electron, and then the likeliest of them with r²SCAN+rVV10. In r²SCAN+rVV10, at that k-point, the undistorted cell's lowest empty orbital is 69% on Nb, 16% on Ag, 8% on Se and 6% on S, counting only what lies within spheres about the atoms, which would miss much of it if it is s-like.", "No self-trapped electron was found. From the likeliest starting structure it spread too far to count as localised in both functionals, even when the forces that it exerts on the atoms were artificially increased. So the trapping energy is given as 0. A large polaron, wider than the cell, isn't ruled out."]}, "run_times": {"this_property": ["Our DFT code, r²SCAN single point, 2 runs (8 atoms): 8 s (48 k-points) and 15 s (180 k-points) on 4 vCPUs (AMD EPYC).", "Our DFT code, r²SCAN single point with band energies, 3 runs (8 atoms, 48 k-points): from 15 s (bands at 7 k-points) to 20 s (bands at 70 k-points) on 4 vCPUs (AMD EPYC), summing to 52 s.", "Our DFT code, r²SCAN DFPT Γ-point phonons, permittivity and Born charges with their ground state (8 atoms, 105 k-points, further k-points of its own for the field's response): 35 s on 16 vCPUs (AMD EPYC).", "pydefect, finite-size charge corrections, 2 runs: 2 to 3 s each on 4 vCPUs (AMD EPYC)."]}}